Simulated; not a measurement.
{"material": "amorphous La₆₄Ti₃₆ oxide", "nominal_atomic_percent": {"La": 23.88, "O": 62.69, "Ti": 13.43}, "how_its_cells_were_made": "The learned potential PET-MAD-S 1.6 cooled 6 melts of about 100 atoms (starting temperature 3500 to 4200 K) at 76 to 250 K/ps, with its pressure corrected to DFT's, to 45% of their starting temperature, and then to 300 K in a few ps. VASP, in r²SCAN+rVV10 without spin, then relaxed each glass's atoms and volume at 0 K. Springs kept the hot anions from pairing. So fast a quench leaves more disorder than a real glass has, and the composition may really crystallise or unmix.", "cell": "Number 4 of 6. One cell's values scatter about the glass's.", "atoms_in_the_cell": {"La": 24, "O": 64, "Ti": 14}, "structure": {"method": "A learned potential's quench, last relaxed in r²SCAN+rVV10 by our DFT code.", "cubic_cell_side_angstrom": 11.559, "positions_angstrom": {"La": [[3.45, 1.36, 8.68], [0.77, 7.58, 9.48], [6.91, 8.05, 5.81], [6.34, 5.74, 2.69], [0.11, 6.66, 5.74], [3.68, 6.68, 11.42], [9.81, 1.7, 9.96], [6.71, 4.06, 8.65], [1.69, 9.99, 6.41], [2.91, 4.78, 8.44], [11.54, 2.09, 6.72], [10.83, 3.55, 2.69], [9.7, 9.92, 7.65], [8.66, 4.48, 5.11], [3.96, 9.03, 2.95], [2.45, 0.6, 3.43], [0.65, 7.66, 2.1], [6.82, 0.05, 2.83], [4.19, 9.15, 8.88], [9.05, 5.97, 0.25], [4.65, 3.42, 5.47], [9.32, 9.87, 0.27], [4.4, 0.17, 0.25], [10.23, 0.28, 3.87]], "O": [[4.93, 7.11, 4.27], [7.38, 1.87, 9.38], [8.89, 9.28, 5.34], [3.02, 7.1, 9.09], [4.56, 8.36, 6.68], [5.72, 7.68, 10.0], [8.45, 5.76, 9.41], [0.65, 0.23, 5.31], [1.9, 9.74, 2.55], [4.71, 3.24, 7.79], [4.38, 9.28, 11.44], [7.77, 8.65, 8.05], [9.25, 3.28, 0.04], [2.2, 7.87, 5.15], [7.99, 0.81, 4.67], [4.55, 11.2, 2.45], [9.52, 5.9, 6.83], [0.33, 2.72, 10.75], [0.06, 0.24, 8.48], [11.19, 0.19, 11.35], [9.85, 7.96, 1.61], [10.25, 2.53, 4.79], [8.93, 10.2, 2.73], [5.66, 7.6, 1.42], [3.36, 10.46, 4.83], [4.35, 4.45, 1.42], [7.96, 8.04, 10.99], [1.9, 9.77, 8.97], [6.91, 4.51, 0.4], [8.44, 4.3, 2.54], [6.26, 2.09, 1.15], [2.82, 3.25, 3.8], [8.55, 11.04, 9.69], [2.08, 0.42, 10.61], [10.85, 5.6, 10.21], [1.65, 7.75, 0.05], [11.52, 8.57, 7.2], [2.71, 1.4, 1.31], [6.67, 11.54, 7.18], [2.42, 5.98, 2.47], [0.42, 5.54, 7.87], [3.8, 11.08, 7.28], [0.27, 1.21, 2.25], [6.0, 9.99, 4.66], [10.0, 3.42, 8.23], [6.5, 6.3, 7.71], [9.41, 0.74, 7.09], [5.38, 11.21, 9.64], [2.0, 5.09, 10.67], [6.34, 4.58, 4.56], [8.81, 1.55, 2.14], [7.39, 2.98, 6.57], [4.49, 2.27, 10.62], [1.31, 3.52, 1.32], [4.89, 4.82, 10.23], [10.99, 8.33, 4.07], [8.04, 7.11, 3.87], [10.93, 9.46, 9.99], [4.92, 1.11, 4.97], [10.81, 5.2, 4.25], [2.0, 2.69, 7.55], [3.37, 5.42, 6.22], [11.17, 5.4, 1.16], [6.86, 10.3, 0.68]], "Ti": [[10.19, 5.19, 8.39], [2.7, 4.23, 2.3], [7.96, 2.94, 1.31], [7.28, 7.24, 9.06], [5.27, 3.6, 0.04], [4.87, 11.04, 5.69], [6.18, 8.71, 0.08], [0.67, 10.88, 9.89], [0.46, 4.51, 11.3], [9.28, 8.53, 3.59], [3.75, 7.1, 5.65], [1.06, 1.47, 0.52], [7.83, 1.23, 6.36], [6.98, 0.16, 9.04]]}}, "density": {"method": "The volume that VASP's r²SCAN+rVV10 gave after the learned potential's quench.", "known_error": "It was 4% from the measured density (root mean square) in 45 oxide glasses and dense films.", "g_per_cm3": 5.41}, "thermal_conductivity": {"method": "Calculated by the harmonic theory of Allen and Feldman, in r²SCAN+rVV10 without spin, by our plane-wave PAW DFT code. That relaxed the cell's atoms again at its volume, to 0.003 eV/Å, and found its force constants by perturbation theory, at 500 eV and Γ. They were interpolated to 4×4×4 wavevectors, with the long-ranged forces of the Born charges. A mode's diffusivity sums its couplings to the others by the heat flux, and we gave that sum's delta function a Gaussian's standard deviation of 0.91 meV, which is four spacings of the lower half of the modes. The modes have Bose–Einstein statistics, and the structure is frozen at every temperature. Anharmonicity, the long free paths of sound waves, any electrons' heat and a film's interfaces are left out.", "known_error": "It usually reads low, and it failed its check on films. For about 55 bulk oxide glasses at room temperature, it gave a median 0.8 of the measured value, and 0.65 to 1.1 for eight in ten. About a quarter of those were measured as diffusivities, which we multiplied by our own heat capacities. For 19 oxide and nitride films the median was 0.8 too, but that range was 0.5 to 1.6, and it predicted the changes between one laboratory's films no better than assuming none. In–Zn and In–Ga–Zn oxides read 0.45 to 0.75, and no oxide of Hf or Zr could be checked. Other temperatures are nearly unchecked, and the cold values can be much lower still, as Si₃N₄'s was at 100 K.", "at_300_k_w_per_m_k": 0.768, "along_x_y_and_z_at_300_k_w_per_m_k": [0.789, 0.749, 0.766], "by_temperature_w_per_m_k": {"100 K": 0.41, "150 K": 0.551, "200 K": 0.65, "250 K": 0.719, "300 K": 0.768, "400 K": 0.828, "500 K": 0.862, "600 K": 0.881}}, "dielectric_response": {"method": "Perturbation theory in r²SCAN+rVV10 by our DFT code, on a shifted 2×2×2 mesh, with the ions' part from the harmonic modes at Γ. One soft mode can dominate that part in a cell.", "known_error": "These weren't themselves checked against measurements. In 356 oxide cells both constants were a median 2% above those of a method in VASP, whose static constant erred by about 25% against measured oxides. That one was 1.6 to 1.8 times too high for five of nine films with much La or Zr, and only 0.4 to 0.6 of the four highest measured constants, those of Nb₂O₅, SrTa₂O₆, LaLuO₃ and a bismuth borate.", "electronic_dielectric_constant": 4.33, "static_dielectric_constant": 21.1, "mean_born_charges_e": {"La": 4.23, "O": -2.5, "Ti": 4.19}}, "notes_on_the_results": {"remarks": ["1 of the 6 melts showed Bragg peaks at first, and ended amorphous only when cooled again, faster."]}, "run_times": ["r²SCAN+rVV10 relaxation, perturbation theory with a field and Allen–Feldman sums in our DFT code (102 atoms): 730 s on 16 vCPUs (AMD EPYC)."]}